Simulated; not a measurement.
{"formula": "C14H14Zr", "space_group": "Cc", "property": "electric field gradients and quadrupole couplings", "method": {"name": "r²SCAN+rVV10", "program": "dft", "known_error": "In our tests on 74 crystals, 83 quadrupole couplings of various elements lay typically 10% from the measured ones, and within 25% four times in five, though small ones can be far off."}, "notes": ["The gradients are for atoms at rest. Vzz is the tensor's principal value of largest size. A coupling is the size of eQVzz/h, for the isotope's tabulated quadrupole moment Q (Stone, IAEA, INDC(NDS)-0833, 2021). A site's number counts its element's sites in the structure's order.", "Our tests had no ²H. Where water or a CH₃, NH₃ or NH₄ group turns, a measured coupling is an average, and can be far smaller.", "The remaining notes are on the crystal's structure and ground state.", "In a crystal of molecules, the gap in r²SCAN+rVV10 was typically 35 to 45% narrower than by G₀W₀ in our tests."], "structure": {"cell": {"a": 12.1, "b": 9.104, "c": 9.814, "beta": 92.13}, "sites": [["Zr", "4a", 0.0012, 0.226, -0.0021], ["C", "4a", 0.0411, 0.4822, 0.0772], ["C", "4a", 0.0523, 0.3036, 0.2418], ["C", "4a", 0.089, 0.0029, 0.085], ["C", "4a", 0.115, 0.3906, 0.1541], ["C", "4a", 0.133, 0.2991, 0.8319], ["C", "4a", 0.1514, 0.0706, 0.9848], ["C", "4a", 0.1669, 0.1705, 0.9004], ["C", "4a", 0.2954, 0.317, 0.4736], ["C", "4a", 0.3224, 0.2214, 0.3657], ["C", "4a", 0.3464, 0.454, 0.4508], ["C", "4a", 0.3886, 0.3003, 0.2755], ["C", "4a", 0.4041, 0.4438, 0.3279], ["C", "4a", 0.4328, 0.0484, 0.6185], ["C", "4a", 0.4393, 0.1601, 0.719], ["H", "4a", 0.0484, 0.0997, 0.5554], ["H", "4a", 0.0634, 0.4396, 0.5001], ["H", "4a", 0.0854, 0.223, 0.313], ["H", "4a", 0.1095, 0.2878, 0.7246], ["H", "4a", 0.1259, -0.0015, 0.1878], ["H", "4a", 0.1801, 0.3987, 0.8529], ["H", "4a", 0.2039, 0.3873, 0.1481], ["H", "4a", 0.2466, 0.2887, 0.5599], ["H", "4a", 0.297, 0.1081, 0.3544], ["H", "4a", 0.3424, 0.4504, 0.0155], ["H", "4a", 0.3575, -0.0019, 0.5781], ["H", "4a", 0.3701, 0.2078, 0.7698], ["H", "4a", 0.4222, 0.2563, 0.1836], ["H", "4a", 0.4514, 0.4703, 0.7816]], "relaxed_in": "r²SCAN+rVV10", "starting_structure": "a measured one from the Crystallography Open Database"}, "values": {"sites": {"Zr": {"Vzz_1e21_V_per_m2": 8.14, "asymmetry": 0.06, "isotope": "91Zr", "quadrupole_coupling_size_MHz": 34.7, "highest_NQR_line_MHz": 10.4}, "C1": {"Vzz_1e21_V_per_m2": 1.98, "asymmetry": 0.2}, "C2": {"Vzz_1e21_V_per_m2": 2.19, "asymmetry": 0.08}, "C3": {"Vzz_1e21_V_per_m2": 1.58, "asymmetry": 0.48}, "C4": {"Vzz_1e21_V_per_m2": 1.65, "asymmetry": 0.31}, "C5": {"Vzz_1e21_V_per_m2": 1.72, "asymmetry": 0.22}, "C6": {"Vzz_1e21_V_per_m2": -2.72, "asymmetry": 0.23}, "C7": {"Vzz_1e21_V_per_m2": -2.82, "asymmetry": 0.29}, "C8": {"Vzz_1e21_V_per_m2": 1.97, "asymmetry": 0.18}, "C9": {"Vzz_1e21_V_per_m2": 1.94, "asymmetry": 0.24}, "C10": {"Vzz_1e21_V_per_m2": 1.99, "asymmetry": 0.12}, "C11": {"Vzz_1e21_V_per_m2": 2.19, "asymmetry": 0.1}, "C12": {"Vzz_1e21_V_per_m2": 1.65, "asymmetry": 0.36}, "C13": {"Vzz_1e21_V_per_m2": 2.06, "asymmetry": 0.2}, "C14": {"Vzz_1e21_V_per_m2": 1.93, "asymmetry": 0.18}, "H1": {"Vzz_1e21_V_per_m2": 2.93, "asymmetry": 0.09, "Vzz_axis": "towards a neighbouring C", "isotope": "2H", "quadrupole_coupling_size_MHz": 0.202, "highest_NQR_line_MHz": 0.156}, "H2": {"Vzz_1e21_V_per_m2": 2.96, "asymmetry": 0.06, "Vzz_axis": "towards a neighbouring C", "isotope": "2H", "quadrupole_coupling_size_MHz": 0.204, "highest_NQR_line_MHz": 0.156}, "H3": {"Vzz_1e21_V_per_m2": 2.97, "asymmetry": 0.05, "Vzz_axis": "towards a neighbouring C", "isotope": "2H", "quadrupole_coupling_size_MHz": 0.205, "highest_NQR_line_MHz": 0.157}, "H4": {"Vzz_1e21_V_per_m2": 2.96, "asymmetry": 0.07, "Vzz_axis": "towards a neighbouring C", "isotope": "2H", "quadrupole_coupling_size_MHz": 0.205, "highest_NQR_line_MHz": 0.157}, "H5": {"Vzz_1e21_V_per_m2": 2.87, "asymmetry": 0.08, "Vzz_axis": "towards a neighbouring C", "isotope": "2H", "quadrupole_coupling_size_MHz": 0.198, "highest_NQR_line_MHz": 0.153}, "H6": {"Vzz_1e21_V_per_m2": 2.89, "asymmetry": 0.08, "Vzz_axis": "towards a neighbouring C", "isotope": "2H", "quadrupole_coupling_size_MHz": 0.2, "highest_NQR_line_MHz": 0.154}, "H7": {"Vzz_1e21_V_per_m2": 3.0, "asymmetry": 0.06, "Vzz_axis": "along a (towards a neighbouring C)", "isotope": "2H", "quadrupole_coupling_size_MHz": 0.207, "highest_NQR_line_MHz": 0.159}, "H8": {"Vzz_1e21_V_per_m2": 2.95, "asymmetry": 0.05, "Vzz_axis": "towards a neighbouring C", "isotope": "2H", "quadrupole_coupling_size_MHz": 0.204, "highest_NQR_line_MHz": 0.155}, "H9": {"Vzz_1e21_V_per_m2": 2.93, "asymmetry": 0.05, "Vzz_axis": "towards a neighbouring C", "isotope": "2H", "quadrupole_coupling_size_MHz": 0.203, "highest_NQR_line_MHz": 0.155}, "H10": {"Vzz_1e21_V_per_m2": 3.0, "asymmetry": 0.06, "Vzz_axis": "towards a neighbouring C", "isotope": "2H", "quadrupole_coupling_size_MHz": 0.207, "highest_NQR_line_MHz": 0.159}, "H11": {"Vzz_1e21_V_per_m2": 2.91, "asymmetry": 0.05, "Vzz_axis": "towards a neighbouring C", "isotope": "2H", "quadrupole_coupling_size_MHz": 0.201, "highest_NQR_line_MHz": 0.154}, "H12": {"Vzz_1e21_V_per_m2": 2.92, "asymmetry": 0.06, "Vzz_axis": "towards a neighbouring C", "isotope": "2H", "quadrupole_coupling_size_MHz": 0.202, "highest_NQR_line_MHz": 0.155}, "H13": {"Vzz_1e21_V_per_m2": 3.0, "asymmetry": 0.05, "Vzz_axis": "towards a neighbouring C", "isotope": "2H", "quadrupole_coupling_size_MHz": 0.208, "highest_NQR_line_MHz": 0.158}, "H14": {"Vzz_1e21_V_per_m2": 2.95, "asymmetry": 0.06, "Vzz_axis": "towards a neighbouring C", "isotope": "2H", "quadrupole_coupling_size_MHz": 0.204, "highest_NQR_line_MHz": 0.156}}}, "ground_state": {"method": "r²SCAN+rVV10", "program": "dft", "energy_above_hull_meV_per_atom": 211, "magnetic_order": "none"}, "run_times": {"this_property": ["r²SCAN+rVV10 single point with electric field gradients (58 atoms, 72 k-points): 28 s on 16 vCPUs (Intel Xeon)."]}}